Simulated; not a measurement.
{"film": "amorphous In–Ga–Zn oxide (In:Ga:Zn = 1:1:4)", "defect": "one H in an oxygen vacancy", "method": "Plane-wave PAW DFT in VASP 6.6.1, with the potentials In_d, Ga_d_GW, Zn, O and H, at 450 eV, in a periodic amorphous cell of about 72 metal atoms, made self-consistent at the one k-point (¼, ¼, ¼). Each run begins with a rough one in PBEsol, which in a charged cell gives a BRMIX warning, as it starts from neutral atoms. Every run is a single point at a structure that r²SCAN relaxed in our DFT code, in a cell that a learned potential had quenched. A defect's structure is a minimum from a search about one site. It needn't be the lowest there, nor its charge the stable one. The cell has one defect for about 100 O, and a uniform background cancels any charge. Its O are matched to the perfect film's by the least movement, which also names any vacant site, and a distance from the defect is from the nearest of that site and its H. r²SCAN and LAK are meta-GGAs, and HSE06 is a screened hybrid. A shift is a core electron's binding energy, as XPS sees it, less its element's mean in the perfect cell. An initial-state shift has no hole, and is that of the depth of r²SCAN's 1s level, for the metals too. A shift with the hole comes from the cost in total energy of taking an electron from one atom's O 1s, In 3d, Ga 2p or Zn 2p shell and out of the cell, while the valence electrons relax, without spin, and the atoms and the other core electrons are held. That cost less the 1s level's depth is set against its mean over eight O, or two atoms of that metal, drawn at random from the perfect cell, and the difference is added to the initial-state shift. A defect's cell is aligned with the perfect one on the levels of the half of the atoms that lie furthest from the defect. The atoms described are any hydroxyl's O, the nearest metal to any H on metal and, where electrons are trapped, the nearby metal or pair of metals whose spheres gain most s electrons in r²SCAN. Beside an H, those must also match the metals that hold the electrons in our DFT code. If that leaves no O or no metal, the most changed one is added, which is that within 4 Å whose 1s level the defect moves most, up or down. In, Ga and Zn count as bonded to O within 2.65, 2.35 and 2.5 Å, and to H within 2.45, 2.2 and 2.25, and H to O within 1.3.", "film's_making": "The film is modelled by 6 cubic, periodic and stoichiometric cells of 156 atoms, with no surface and no hydrogen of their own. A learned potential cooled each from a melt, at 10 K/ps from 1,900 to 700 K, at no pressure. 2 more of this film's cells were dropped for beginning to crystallise. r²SCAN relaxed the cells to zero pressure, though a cube keeps a shear stress of about 1 GPa, and aged them: it put a vacancy (neutral, and +2) or a proton at each O, or a hydride beside each metal atom, relaxed, undid that and relaxed again, and kept any form that was over 0.04 eV lower with no O–O or metal–metal bond. A wider search can still find lower ones. A sputtered or ALD film isn't made so, and its structure may differ.", "known_errors": "An initial-state shift can have the wrong sign beside a defect: in our first 450 or so defects, r²SCAN's hole added 0.4 to 1.0 eV at a hydroxyl, and took 0.3 to 1.0 eV from a metal with trapped electrons, 0.2 ± 0.1 from a hydride's metal and 0.1 ± 0.2 from an O beside a vacancy. Beside a charged defect that was alone, with no free carriers, the shifts would be roughly 0.2 eV higher for each positive charge and lower for each negative one, which can be 100% of them, and that isn't added. The few drawn atoms leave the zero of the shifts with a hole unsure by about 0.04 eV, or 8% of a shift of 0.5 eV. In five defects' cells, a cutoff of 600 eV or four k-points moved r²SCAN's shifts by at most 0.01 eV, or 2% of their mean size. Between gases, such shifts were within about 5% of those of PySCF with all electrons, though each metal had only two or three gases. No larger cell was tried, and no second code has repeated a film.", "lab_check": "Against hydroxyls' measured O 1s shifts in eight crystalline hydroxides and oxyhydroxides, r²SCAN's were 14% (0.16 eV) off on average, mostly too small, which passes our bar of 25%. LAK's and HSE06's were 12% off. In amorphous InGaZnO₄, ZnGa₂O₄ and ZnAl₂O₄, seven separations of O 1s from a metal's line, less the same in that metal's own oxide, were 92% (0.23 eV) off in r²SCAN, which misses that bar, though the sources themselves scatter by 0.1 to 0.3 eV. The shifts of metal–metal bonds in GaSe and InSe had the right sign and were 33% too small, but are too few for a test. No shift at a vacancy or a hydride was checked.", "series": "XPS shifts: single H atoms in oxygen vacancies in amorphous In–Ga–Zn oxide (In:Ga:Zn = 1:1:4)", "cell": {"name": "cell 2, site 98", "atoms_with_no_defect": "In12 Ga12 Zn48 O84", "side_Å": 12.43, "film's_density_g/cm³": 5.7}, "charge": "+1", "hydrogen_is": "H on metal", "metals_about_the_vacant_site_in_the_perfect_film": "InGaZn2", "atoms_within_4_Å_of_the_defect_or_described_below,_by_their_numbers_in_this_cell,_xyz_in_Å": "the vacant site: 0.05 -0.03 -0.30; H 155: 0.00 0.00 0.00; Ga 23: 1.13 -1.02 0.84; Zn 53: -1.10 1.00 0.97; In 1: 1.04 0.48 -2.53; O 130: 1.04 0.22 2.28; Zn 52: -1.67 -1.16 -1.91; O 74: 1.28 -2.42 -0.42; O 107: 0.47 2.26 -1.82; O 91: -1.96 0.69 -2.18; O 97: 0.04 -1.33 -2.87; O 89: -2.33 -0.47 1.73; O 104: -0.01 -2.37 1.87; O 80: 2.88 0.04 -1.63; O 140: -2.04 -2.42 -0.46; O 105: -2.46 2.06 0.09; O 131: -0.37 2.46 2.09; O 81: 3.04 -0.87 0.93; Zn 31: -1.28 2.83 -1.31; Zn 24: -0.40 -3.37 0.07; Zn 41: 1.62 2.11 2.12; Zn 63: 3.30 0.97 0.12; Ga 22: -1.39 -1.63 2.86; Ga 16: -3.35 -1.47 0.48; O 83: 2.56 2.68 0.54", "about_this_form": ["The perfect film here is a lower form of the cell, to which the search for this defect led, though the drawn atoms are the first form's."], "atoms": [{"line": "O 1s of atom 97", "is": "the most changed O within 4 Å", "neighbours_(and_how_many_O_each_metal_has)": "Zn at 1.92 Å (4 O), Zn at 1.97 Å (4 O), In at 2.09 Å (4 O), In at 2.34 Å (6 O)", "from_the_defect_Å": 2.88, "in_the_perfect_film": "Zn at 1.90 Å (4 O), Zn at 1.96 Å (5 O), In at 2.14 Å (5 O), In at 2.23 Å (6 O)", "moved_from_there_Å": 0.05, "initial-state_shift_in_r²SCAN_eV": 0.28, "of_which_the_change_from_the_perfect_film_eV": 0.31, "shift_with_the_hole_eV": {"r²SCAN": 0.19, "LAK": 0.2, "HSE06": 0.22}}, {"line": "Ga 2p of atom 23", "is": "the nearest metal to an H on metal", "neighbours": "O at 1.88, 1.91, 1.92 and 2.04 Å; H at 1.74 Å; nearest metal Zn at 2.90 Å", "from_the_defect_Å": 1.74, "in_the_perfect_film": "O at 1.86, 1.91, 1.93, 1.94 and 2.07 Å; nearest metal Zn at 2.87 Å", "moved_from_there_Å": 0.09, "initial-state_shift_in_r²SCAN_eV": 0.51, "of_which_the_change_from_the_perfect_film_eV": 0.65, "shift_with_the_hole_eV": {"r²SCAN": 0.31, "LAK": 0.34, "HSE06": 0.34}}], "other_atoms_within_4_Å": {"columns": "the atom (and its neighbours), its distance from the defect in Å, its initial-state shift in r²SCAN, and the change in that from the perfect film, in eV", "rows": ["Zn 53 (3 O and 1 H, was 4 O) 1.77 0.99 0.79", "In 1 (4 O, was 5 O) 2.50 0.09 0.37", "O 130 (Ga2Zn) 2.52 0.20 0.19", "Zn 52 (4 O, was 5 O) 2.61 0.14 0.27", "O 74 (GaZn2, was GaZn3) 2.69 -0.01 0.25", "O 107 (In2Zn) 2.78 -0.44 0.29", "O 91 (Zn4) 2.85 -0.21 0.26", "O 89 (Ga2Zn2) 2.94 1.46 0.15", "O 104 (Ga2Zn2) 3.02 0.87 0.11", "O 80 (InZn3) 3.13 0.06 0.20", "O 140 (GaZn3) 3.18 0.80 0.12", "O 105 (Zn4) 3.21 -0.12 0.13", "O 131 (GaZn3) 3.25 0.56 0.08", "O 81 (Ga2Zn) 3.30 0.21 0.12", "Zn 31 (5 O) 3.31 -0.01 0.07", "Zn 24 (4 O) 3.39 0.38 0.07", "Zn 41 (4 O) 3.40 0.06 0.05", "Zn 63 (4 O) 3.42 0.23 0.09", "Ga 22 (4 O) 3.57 0.55 0.07", "Ga 16 (4 O) 3.69 0.52 0.06", "O 83 (Zn3) 3.75 -0.07 -0.01"]}, "initial-state_shifts_in_r²SCAN_of_the_cell's_83_O": {"mean_change_from_the_perfect_film_of_the_13_within_4_Å_eV": 0.17, "greatest_eV": {"here": 1.46, "at_the_same_sites_in_the_perfect_film": 1.31}, "number_over_+0.8_eV": {"here": 5, "at_the_same_sites_in_the_perfect_film": 4}}, "rough_addition_to_the_shifts_beside_the_defect_if_it_were_alone,_with_no_background_or_free_carriers,_as_a_point_charge_in_the_film's_calculated_static_permittivity_eV": 0.22, "mean_seconds_for_one_hole_on_16_vCPUs,_with_the_last_two_starting_from_r²SCAN's_orbitals": {"the start in PBEsol": 180, "r²SCAN": 289, "LAK": 336, "HSE06": 2330}, "run_times": ["r²SCAN ground state, with core levels and field gradients, in VASP, 2 runs (156 atoms): 628 to 681 s each on 16 vCPUs (AMD EPYC, Intel Xeon).", "single points with a core hole in r²SCAN, then LAK, then HSE06, in VASP, 2 runs (156 atoms): 2,883 to 3,387 s each on 16 vCPUs (AMD EPYC).", "LAK ground state, with core levels and field gradients, in VASP (156 atoms): 563 s on 16 vCPUs (AMD EPYC).", "HSE06 ground state, with core levels and field gradients, in VASP (156 atoms): 2,168 s on 16 vCPUs (AMD EPYC)."]}